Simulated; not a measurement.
{"formula": "Sr2CoF6", "space_group": "P2_1/c", "property": "surface energy and band edges", "of": {"face": "(1 0 0)", "termination": "F, with Sr at 0.40 Å, F at 0.79 Å and F at 1.07 Å beneath it as cut"}, "method": {"name": "r²SCAN+U (U = 2.3 eV on Co) on a slab, with HSE06 for the band edges that are marked so", "program": "dft", "known_error": "Magnets with a gap are untested, and on ten faces of other crystals ionisation energies were on average 0.8 eV too low in r²SCAN and 0.4 eV off in HSE06, and up to 1.7 and 1.1 too low. No slab in those tests had a U."}, "notes": ["The slab was started in the crystal's magnetic order, and no other was tried at the face.", "The moments are sizes, for each element's outermost atoms, however deep those lie. Each is within a sphere whose radius is about 0.4 of its atom's shortest bond, so a change in that bond at the face changes the value by that alone.", "The slab is bare and stoichiometric. A learned potential (PET-OMat) chose its cut and starting positions, from which r²SCAN+U relaxed it, with its middle held. A reconstruction may have been missed.", "The remaining notes are on the crystal's structure and ground state.", "In our tests on five chlorides and bromides, the gap in r²SCAN with a U was up to 1.5 eV too narrow. We have tested no fluoride, whose gap may be several eV too narrow.", "r²SCAN+U can choose the wrong magnetic order, or give one to a crystal that really has none."], "caution": "Some of these results are doubtful; see the notes after them.", "values": {"surface_energy_J_per_m2": 0.44, "ionisation_energy_eV": 5.43, "electron_affinity_eV": 1.53, "ionisation_energy_hse06_eV": 5.92, "electron_affinity_hse06_eV": 0.86, "gap_at_face_eV": 3.91, "tensile_surface_stress_averaged_over_directions_N_per_m": 0.2, "outer_atoms_move_out_from_slab_middle_A": {"F": 0.01}, "moment_within_spheres_of_topmost_atoms_μB": {"Co": 2.6}, "their_moment_within_spheres_in_the_crystal_μB": {"Co": 2.61}}, "structure": {"cell": {"a": 5.308, "b": 6.546, "c": 8.975, "beta": 121.91}, "sites": [["Sr", "4e", 0.2831, 0.1047, 0.7388], ["Co", "2a", 0, 0, 0], ["F", "4e", 0.1348, 0.0434, 0.251], ["F", "4e", 0.1964, 0.7148, 0.0627], ["F", "4e", 0.372, 0.1499, 0.0513]], "relaxed_in": "r²SCAN+U (U = 2.3 eV on Co)", "starting_structure": "a calculated one from the Alexandria database", "slab": {"atoms": 90, "thickness_A": 22.5, "surface_cell": {"a": 6.55, "b": 8.97, "gamma": 90.0}}}, "ground_state": {"method": "r²SCAN+U", "program": "dft", "energy_above_hull_meV_per_atom": 54, "magnetic_order": "ferromagnetic", "kind_of_order_is_decided_in_this_method": false}, "notes_on_the_results": {"notes": ["In HSE06 the crystal and the slab may have their open shells in different states, so its band edges are less sure.", "The cut breaks 13.6 Sr–F (2.46 to 2.65 Å) bonds per nm², besides 6.8 Sr–F (3.19 Å) contacts, for the two new faces together.", "In the slab's middle, the orbitals that have a U started from the crystal's own filling. Near its faces they went on from a thinner slab's, which had started from that too. The free atoms were slightly shaken. Some or all of the outer Co ions ended in another filling than the crystal's. The outer ions' other fillings weren't searched, and one may lie lower.", "The remaining notes are on the crystal's structure and ground state.", "The magnetic order is undecided, since the lowest states are too close to rank with confidence."]}, "run_times": {"this_property": ["The learned potential PET-OMat, first guess at the structure, which DFT may not use (18 atoms): 9 s on 4 vCPUs (AMD EPYC).", "The learned potential PET-OMat, screening and relaxations of candidate slabs, 4 runs: from 82 s (at most 96 atoms, 1 face) to 5.3 min (at most 96 atoms, 13 faces) on 16 vCPUs (AMD EPYC), summing to 11 min.", "r²SCAN+U relaxation in a fixed cell, 11 runs (spin-polarised): from 26 s (18 atoms, 72 k-points, 5 steps) to 9.2 min (72 atoms, 4 k-points, cell with vacuum, 11 steps) on 16 vCPUs, summing to 30 min.", "r²SCAN+U single point, 15 runs (spin-polarised): from 7 s (18 atoms, 4×4×4 k-mesh) to 3.6 min (90 atoms, 12 k-points, cell with vacuum) on 16 vCPUs, summing to 21 min.", "r²SCAN+U single point with band energies, 3 runs (spin-polarised, cell with vacuum): from 2.0 min (54 atoms, 16 k-points, bands at 29 k-points) to 14 min (90 atoms, 12 k-points, bands at 17 k-points) on 16 vCPUs, summing to 20 min.", "r²SCAN+U single point with band energies, 2 runs (18 atoms, bands at 1 k-point, spin-polarised): 24 s (24 k-points) and 28 s (36 k-points) on 4 vCPUs (Intel Xeon).", "HSE06 single point with band energies (18 atoms, 24 k-points, bands at 2 k-points, spin-polarised): 35 s on 16 vCPUs (AMD EPYC).", "HSE06 single point, 3 runs (spin-polarised, cell with vacuum): from 28 min (36 atoms, 6 k-points) to 6.8 h (54 atoms, 4 k-points) on 16 vCPUs, summing to 10 h.", "Together these used 185 vCPU-hours.", "These runs were for 4 cuts of its faces together."]}}